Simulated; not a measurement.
{"formula": "Ba5Ag2P", "space_group": "C2/c", "property": "electric field gradients and quadrupole couplings", "method": {"name": "r²SCAN", "program": "dft", "known_error": "These runs use the DFT code's usual PAW data, as the ground state did."}, "notes": ["The gradients are for atoms at rest. Vzz is the tensor's principal value of largest size. A coupling is the size of eQVzz/h, for the isotope's tabulated quadrupole moment Q (Stone, IAEA, INDC(NDS)-0833, 2021). A site's number counts its element's sites in the structure's order.", "The gradients are those of the magnetic state, whose order, uneven filling of the orbitals or slight distortion can give a site a gradient or an asymmetry that the structure's symmetry forbids. Where it makes a site's atoms differ, the largest is given. An NQR line leaves out the hyperfine field of that order, which would split it."], "caution": "Some of these results are doubtful; see the notes after them.", "structure": {"cell": {"a": 20.154, "b": 8.058, "c": 8.769, "beta": 97.94}, "sites": [["Ba", "4e", 0, 0.0725, 0.25], ["Ba", "8f", 0.1008, 0.3886, 0.9185], ["Ba", "8f", 0.2108, 0.0665, 0.2972], ["Ag", "8f", 0.0983, 0.2075, 0.5626], ["P", "4c", 0.25, 0.25, 0]], "relaxed_in": "r²SCAN", "starting_structure": "a calculated one from the Alexandria database"}, "values": {"sites": {"Ba1": {"Vzz_1e21_V_per_m2": 4.79, "asymmetry": 0.74, "Vzz_axis": "at 53° to its shortest bond (to Ag)", "isotope": "137Ba", "quadrupole_coupling_size_MHz": 27.3, "highest_NQR_line_MHz": 14.9}, "Ba2": {"Vzz_1e21_V_per_m2": -10.8, "asymmetry": 0.54, "Vzz_axis": "towards a neighbouring P", "isotope": "137Ba", "quadrupole_coupling_size_MHz": 61.9, "highest_NQR_line_MHz": 32.4}, "Ba3": {"Vzz_1e21_V_per_m2": -19.6, "asymmetry": 0.19, "Vzz_axis": "at 23° to its shortest bond (to P)", "isotope": "137Ba", "quadrupole_coupling_size_MHz": 112, "highest_NQR_line_MHz": 56.3}, "Ag": {"Vzz_1e21_V_per_m2": 6.38, "asymmetry": 0.73}, "P": {"Vzz_1e21_V_per_m2": -1.0, "asymmetry": 0.66}}}, "ground_state": {"method": "r²SCAN", "program": "dft", "energy_above_hull_meV_per_atom": null, "magnetic_order": "antiferromagnetic"}, "notes_on_the_results": {"notes": ["At Ag and P, a coarser mesh of k-points may change the gradient by up to a quarter, or by 0.04 × 10²¹ V/m² where it is small.", "The remaining notes are on the crystal's structure and ground state.", "Only some starts reach its moments, and DFT often gives such a metal moments that the real one lacks, so this one's may not be real.", "We don't give the energy above the hull, which is in doubt."]}, "run_times": {"this_property": ["r²SCAN single point with electric field gradients (16 atoms, 288 k-points, spin-polarised): 11 min on 16 vCPUs (Intel Xeon).", "r²SCAN single point with electric field gradients on a coarser k-mesh as a check (16 atoms, 120 k-points, spin-polarised): 4.8 min on 16 vCPUs (Intel Xeon).", "Together these used 4.1 vCPU-hours."]}}